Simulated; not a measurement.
{"formula": "TaCrSi4", "space_group": "C2/m", "property": "electric field gradients and quadrupole couplings", "method": {"name": "r²SCAN", "program": "dft", "known_error": "In our tests on 74 crystals, 83 quadrupole couplings of various elements lay typically 10% from the measured ones, and within 25% four times in five, though small ones can be far off."}, "notes": ["The gradients are for atoms at rest. Vzz is the tensor's principal value of largest size. A coupling is the size of eQVzz/h, for the isotope's tabulated quadrupole moment Q (Stone, IAEA, INDC(NDS)-0833, 2021). A site's number counts its element's sites in the structure's order.", "Spin–orbit coupling is left out, which can move the gradients at and beside Ta. In our tests it moved some heavy elements' by next to nothing, and Bi's in Bi₂Se₃ by over half.", "The remaining notes are on the crystal's structure and ground state.", "r²SCAN puts the magnetic metals Cr, Fe and Co too low in energy beside many of their compounds, so one that has been made can seem unstable, most of all where that element is among its competing phases."], "caution": "Some of these results are doubtful; see the notes after them.", "structure": {"cell": {"a": 8.44, "b": 3.147, "c": 6.391, "beta": 111.92}, "sites": [["Ta", "2a", 0, 0, 0], ["Cr", "2c", 0, 0, 0.5], ["Si", "4i", 0.3367, 0, 0.1856], ["Si", "4i", 0.3359, 0, 0.6547]], "relaxed_in": "r²SCAN", "starting_structure": "a calculated one from the Alexandria database"}, "values": {"sites": {"Ta": {"Vzz_1e21_V_per_m2": 15.5, "asymmetry": 0.71, "isotope": "181Ta", "quadrupole_coupling_size_MHz": 1186, "highest_NQR_line_MHz": 240}, "Cr": {"Vzz_1e21_V_per_m2": 2.25, "asymmetry": 0.69, "Vzz_axis": "along b", "isotope": "53Cr", "quadrupole_coupling_size_MHz": 8.16, "highest_NQR_line_MHz": 4.39}, "Si1": {"Vzz_1e21_V_per_m2": -2.03, "asymmetry": 0.22}, "Si2": {"Vzz_1e21_V_per_m2": -1.24, "asymmetry": 0.3}}}, "ground_state": {"method": "r²SCAN", "program": "dft", "energy_above_hull_meV_per_atom": 102, "magnetic_order": "none"}, "notes_on_the_results": {"notes": ["By Löwdin's projections, Cr's d orbitals hold 5.53 electrons, and dxy + dx²−y² − (dxz + dyz)/2 − dz² is +0.07, with z along the axis of Vzz. These counts move charge from anions to cations, so they compare only between sites with like neighbours, and to about 0.03 electron. A positive imbalance makes Vzz more positive, but uneven p orbitals, which aren't counted, often outweigh it.", "At Ta, Si1 and Si2, a coarser mesh of k-points may change the gradient by up to a quarter, or by 0.04 × 10²¹ V/m² where it is small."]}, "run_times": {"this_property": ["r²SCAN single point with electric field gradients, 2 runs (6 atoms): 10 s (2,304 k-points) and 15 s (5,940 k-points) on 16 vCPUs (AMD EPYC).", "r²SCAN single point (6 atoms, 1,152 k-points): 22 s on 4 vCPUs (Intel Xeon).", "Together these used 8.1 vCPU-minutes."]}}